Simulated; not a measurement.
{"capacitor": "A film of wurtzite AlN (0001), 8 cation planes thick, at the polar bulk's lattice, between Ti(0001) electrodes", "model": "It's a periodic stack at 0 K, which starts as one domain with abrupt, coherent interfaces, though the search may move their outermost anions. One slab of the electrode joins the film's top to the next image's bottom, which shorts the capacitor. The cell's area is 8.3 Å², each plane has 1 of the film's cations, and the electrodes are strained onto it. Unless a change is named, the film starts stoichiometric, in whole bilayers. Polarisation is counted from the flat, layered form's, so it points to the metal-polar face.", "method": "Plane-wave PAW DFT in VASP 6.6.1 at 520 eV, with 16 irreducible k-points, Gaussian smearing of 0.15 eV and no spin. For each face the learned potential PET-MAD proposed structures, from a basin-hopping search of the registry and the outermost atoms' places, at one orientation of the electrode. Where it found several low ones, they were ranked by three DFT steps each, in a film of 6 cation planes whose middle was held as in the bulk. The whole stack's atoms and its third cell vector were then relaxed in r²SCAN+rVV10, with PET-MAD proposing the steps. Every other method is a single point on that structure. A barrier is the distance from the Fermi level to the film's band edge, extrapolated to its outermost cations along the straight line of the electrostatic potential at its middle's atoms, whose slope is the field. In a polar (001) fluorite that line is fitted with a tail from each face, which falls to 31% a plane, so its field is the one that the middle would have without the faces' distortions. r²SCAN+rVV10's edges are those of a crystal that repeats the film's middle, on a Γ-centred mesh and without spin–orbit coupling. Each other method's edges are those, moved by its difference from r²SCAN+rVV10 in the bulk. r²SCAN+rVV10, PBEsol, LDA and RPBE, whose gaps are too small, are each self-consistent in the whole stack, as is TASK, whose gap is wider. The values with HSE06's edges keep r²SCAN+rVV10's potential and Fermi level in the stack. The polarisation is the Berry phase of the crystal that repeats the middle, and the displacement field adds the electrons' response to the film's field, by PBEsol's optical permittivity. A layer's offset is null where it lacks a fifth or more of the bulk's anions. A contact is a pair within 1.2 times the sum of its covalent radii, and isn't a bond where anions lie between two metals.", "known_errors": "These ideal interfaces miss our marks against measured ones, which are rough, oxidised and full of defects. Our 52 barriers with HSE06's edges are a mean of 0.6 eV (28%) off, counting three that we couldn't calculate as wholly wrong, and their changes between electrodes 0.47 eV (94%), with 71% of signs right. In GaN the Fermi level always came out too near the valence band, by up to 1.2 eV. In our own tests, HSE06 in the whole stack differed from its edges alone by a mean of 0.15 eV, and by up to 0.7 (25%). An electrode twice as thick moved two stacks' barriers by up to 0.07 eV (3%), and Quantum ESPRESSO matched VASP's PBEsol barriers to a mean of 0.01 eV (under 1%). The barriers' changes on switching also miss our mark. Eight are a mean of 0.7 eV (130%) from measured ones, which is worse than guessing no change. SrRuO₃'s screening length on BaTiO₃ is 2.1 and 3.4 times two measured ones. An electrode twice as thick moved two stacks' changes by 0.05 eV (14 and 10%). Faces of nearly the same energy can have very different barriers, and the search can miss a lower one. Between HfO₂, Hf₀.₅Zr₀.₅O₂ and ZrO₂ on one electrode, beyond the usual shift between those films, 30% of the barriers differed by over 0.25 eV (14% of their mean), and the worst by 2.5 eV, which can reverse the change on switching. So such a difference may come from the face that was found, and not from the film or electrode.", "numerical_checks": "The relaxation took 5 DFT points, and left a largest force of 0.028 eV/Å. A single point with spin ended with no moment over 0.05 µB. A finer k-mesh moves PBEsol's barriers by up to 0.010 eV (0.2% of its gap), and the voltage across the film from 0.976 to 0.961 V (by 2%).", "doubts": ["The electrode is strained by up to 5.9%.", "Some of these results are doubtful; see the notes after them."], "the_film's_bulk": {"lattice": "stress-free", "atoms_in_its_cell": 4, "that_cell's_r²SCAN+rVV10_edges_A": [3.101, 3.101, 4.968], "angles_deg": [90.0, 90.0, 120.0], "gaps_eV": {"r²SCAN+rVV10": 4.93, "PBEsol": 4.22, "LDA": 4.32, "RPBE": 4.34, "TASK": 6.01, "HSE06": 5.67}, "the_polar_phase's_r²SCAN+rVV10_polarisation_across_the_film_uC_per_cm2": 135.2, "its_PBEsol_optical_permittivity": 4.7}, "the_electrodes": {"crystal": "hcp Ti", "face": "Ti(0001)", "r²SCAN+rVV10_bulk_a_b_c_A": [2.927, 2.927, 4.626], "principal_strains_to_fit_the_film_percent": [5.9, 5.9], "atomic_planes": 6, "atoms_in_its_first_plane": {"Ti": 1}}, "on_switching": {"about": "The downward state is the upward one inverted. Each polarity has its own lowest interfaces, so these include any change in their bonding or registry, which a real electrode may not follow. The effective screening length is ε₀ times the barrier's change over the displacement field's, and is negative where that bonding outweighs the imperfect screening.", "either_electrode": {"electron_barrier_with_the_polarisation_pointing_away_less_towards_it_eV": {"r²SCAN+rVV10": -1.11, "PBEsol": -0.98, "LDA": -0.97, "RPBE": -1.02, "TASK": -1.31, "the_methods_agree_in_sign": "yes", "PBEsol_on_a_finer_k-mesh": -0.96}, "r²SCAN+rVV10_effective_screening_length_A": -0.035}}, "polarised_upwards": {"outcome": "It stays polar, with 102% of the bulk's polarisation across its middle.", "between_the_outermost_cation_planes_A": 17.61, "barriers_at_the_bottom_and_top_eV": {"HSE06's edges on r²SCAN+rVV10's line-up": {"for_electrons": [2.19, 3.31], "for_holes": [3.51, 2.39]}, "r²SCAN+rVV10": {"for_electrons": [2.1, 3.21], "for_holes": [2.86, 1.75]}, "PBEsol": {"for_electrons": [1.7, 2.67], "for_holes": [2.55, 1.58]}, "LDA": {"for_electrons": [1.79, 2.75], "for_holes": [2.57, 1.6]}, "RPBE": {"for_electrons": [1.78, 2.8], "for_holes": [2.59, 1.57]}, "TASK": {"for_electrons": [2.82, 4.12], "for_holes": [3.23, 1.92]}, "PBEsol_on_a_finer_k-mesh": {"for_electrons": [1.7, 2.66], "for_holes": [2.55, 1.59]}}, "upward_field_in_the_film_MV_per_cm": {"r²SCAN+rVV10": 6.3, "PBEsol": 5.5, "LDA": 5.5, "RPBE": 5.8, "TASK": 7.4}, "r²SCAN+rVV10_in_the_middle": {"upward_polarisation_of_its_structure_at_no_field_uC_per_cm2": 138.0, "upward_displacement_field_uC_per_cm2": 140.6, "strain_across_the_film_percent": 0.2}, "r²SCAN+rVV10_cation_planes_from_the_bottom": {"height_A": [0.0, 2.49, 4.98, 7.47, 9.96, 12.45, 14.96, 17.61], "cations'_offset_above_their_layer's_anions_A": [3.19, 0.59, 0.6, 0.6, 0.6, 0.6, 0.62, -3.33], "that_offset_in_the_bulk_A": [0.59, 0.59, 0.59, 0.59, 0.59, 0.59, 0.59, 0.59], "states_at_the_Fermi_level_per_eV_and_cation": [0.051, 0.0029, 0.00017, 5.7e-05, 0.00025, 0.004, 0.041, 0.094], "cations'_mean_Bader_charge_e": [0.26, 2.4, 2.4, 2.4, 2.4, 2.4, 2.2, -0.76]}, "r²SCAN+rVV10_interfaces": {"bottom": {"outermost_cations_to_the_electrode's_first_plane_A": 2.08, "that_plane's_buckling_A": 0.0, "outermost_non-metals'_heights_beyond_those_cations_A": {"N": [3.19]}, "contacts_from_the_film_to_the_electrode": [{"pair": "N–Ti", "per_nm2": 72.1, "shortest_and_mean_A": [2.1, 2.12]}, {"pair": "Al–Ti", "per_nm2": 36.0, "shortest_and_mean_A": [2.74, 2.75]}], "this_face_has_reacted": "The electrode took 1 of the film's N in each cell, against 1 of its cations in a plane.", "Bader_charge_of_the_electrode's_nearer_half_e_per_nm2": 26.7, "outermost_non-metals'_mean_Bader_charges_e": {"N": -1.87}, "search": "Of 192 structures relaxed on PET-MAD, no other was distinct and low enough to try in DFT."}, "top": {"outermost_cations_to_the_electrode's_first_plane_A": 2.25, "that_plane's_buckling_A": 0.0, "outermost_non-metals'_heights_beyond_those_cations_A": {"N": [3.33]}, "contacts_from_the_film_to_the_electrode": [{"pair": "N–Ti", "per_nm2": 72.1, "shortest_and_mean_A": [2.09, 2.11]}, {"pair": "Al–Ti", "per_nm2": 36.0, "shortest_and_mean_A": [2.86, 2.87]}], "the_film_is_reconstructed_here": "Its outermost cations lie up to 1.7 Å from the bulk's sites.", "this_face_has_reacted": "The electrode took 1 of the film's N in each cell, against 1 of its cations in a plane.", "Bader_charge_of_the_electrode's_nearer_half_e_per_nm2": 27.22, "outermost_non-metals'_mean_Bader_charges_e": {"N": -1.89}, "search": "PET-MAD relaxed 192 structures, and DFT tried 2. In J/m² over the chosen one they had 0.00, 0.27 in r²SCAN+rVV10, roughly, and 0.00, 0.03 on PET-MAD."}}, "r²SCAN+rVV10_structure": {"formula": "Al8N8Ti6", "cell_A": [[3.101, 0.0, 0.0], [-1.55, 2.685, 0.0], [-1.461, -0.977, 33.364]], "atoms_x_y_z_A": "Ti 1.56 0.92 -6.71; Ti 1.54 2.66 -4.36; N -0.01 1.77 -3.19; Ti 1.53 0.87 -2.08; Al 1.54 2.66 0.00; N 1.54 2.67 1.90; Al 1.54 0.87 2.49; N 1.54 0.87 4.38; Al 1.54 2.66 4.98; N 1.54 2.66 6.87; Al 1.54 0.87 7.47; N 1.54 0.87 9.35; Al 1.54 2.67 9.96; N 1.54 2.67 11.84; Al 1.54 0.88 12.45; N 1.54 0.88 14.33; Al 1.54 2.67 14.96; Al -1.47 2.66 17.61; Ti 0.10 1.77 19.86; N 1.64 0.87 20.94; Ti -1.47 2.66 22.10; Ti 0.11 1.73 24.46"}}, "notes_on_the_results": {"doubts": ["In this stack, the bottom face reacted in the search and isn't abrupt, as the electrode took 1 of the film's N in each cell, against 1 of its cations in a plane.", "In this stack, the top face reacted in the search and isn't abrupt, as the electrode took 1 of the film's N in each cell, against 1 of its cations in a plane."]}, "run_times": ["r²SCAN+rVV10 relaxation of the film's bulk crystal in VASP (4 atoms): 126 s on 32 vCPUs (AMD EPYC).", "r²SCAN+rVV10, PBEsol, LDA, RPBE, TASK band edges of the film's bulk crystal in VASP (4 atoms): 22 s on 32 vCPUs (AMD EPYC).", "HSE06 band edges of the film's bulk crystal in VASP (4 atoms): 49 s on 32 vCPUs (AMD EPYC).", "r²SCAN+rVV10 Berry phases and PBEsol optical permittivity of the film's bulk crystal in VASP (4 atoms): 206 s on 32 vCPUs (Intel Xeon).", "r²SCAN+rVV10 relaxation of an electrode's bulk crystal in VASP (2 atoms): 327 s on 16 vCPUs (AMD EPYC).", "search for an interface's structure with the learned potential PET-MAD, 2 runs (14 atoms): 77 to 96 s each on 32 vCPUs (AMD EPYC).", "first relaxation of a capacitor with the learned potential PET-MAD, 3 runs (18 to 22 atoms): 11 to 17 s each on 8 vCPUs (AMD EPYC).", "r²SCAN+rVV10 relaxation of a capacitor in VASP, with steps from PET-MAD, 3 runs (18 to 22 atoms): 188 to 340 s each on 32 vCPUs (AMD EPYC).", "r²SCAN+rVV10 single point of a capacitor in VASP, with Bader charges by critic2 (22 atoms): 141 s on 32 vCPUs (Intel Xeon).", "PBEsol, LDA, RPBE single points of a capacitor in VASP (22 atoms): 101 s on 32 vCPUs (Intel Xeon).", "PBEsol single point of a capacitor in VASP (22 atoms): 104 s on 32 vCPUs (AMD EPYC).", "r²SCAN+rVV10 single point of a capacitor with spin in VASP (22 atoms): 272 s on 32 vCPUs (AMD EPYC).", "TASK single point of a capacitor in VASP (22 atoms): 99 s on 32 vCPUs (AMD EPYC).", "r²SCAN+rVV10 band edges and Berry phase of a crystal that repeats the film's middle in VASP (4 atoms): 60 s on 32 vCPUs (Intel Xeon)."]}